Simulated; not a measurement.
{"formula": "BaGeP", "space_group": "Pmma", "property": "Bader charges", "method": {"name": "r²SCAN+rVV10, with Bader's analysis of the density", "program": "our DFT code", "known_error": "In our tests on over 100 crystals, our DFT code's and VASP's mean charges of an element differed by 0.01 e in the median, and by about 0.3 e at most, in perchlorates, where our DFT code's match a calculation with all the electrons."}, "notes": ["A Bader charge is not an oxidation state: in a salt it's usually smaller, and in an alloy it also counts how the atoms share the space.", "Our own script averages the atoms' charges, and gives any maximum of the density on a bond between two like atoms of a non-metal or metalloid to those atoms.", "Electrons between the atoms, as in an electride, count as an atom's unless the density has a maximum there."], "values": {"mean_charges_e": {"Ba": 1.35, "Ge": -0.18, "P": -1.17}, "mean_basin_volumes_Å3": {"Ba": 27.2, "Ge": 26.6, "P": 30.6}}, "structure": {"cell": {"a": 4.937, "b": 4.24, "c": 8.064}, "sites": [["Ba", "2e", 0.25, 0, 0.208], ["Ge", "2f", 0.25, 0.5, 0.5652], ["P", "2f", 0.25, 0.5, 0.8409]], "relaxed_in": "r²SCAN+rVV10", "starting_structure": "a calculated one from the Alexandria database"}, "ground_state": {"method": "r²SCAN+rVV10", "program": "our DFT code", "energy_above_hull_meV_per_atom": 123, "magnetic_order": "none"}, "run_times": {"this_property": ["Our DFT code, r²SCAN+rVV10 single point with Bader charges (6 atoms, 540 k-points): 33 s on 4 vCPUs (Intel Xeon)."]}}